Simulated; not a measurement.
{"formula": "BaCuScS3", "space_group": "Cmcm", "property": "point defect", "of": {"defect": "Ba on Cu's site"}, "method": {"name": "r²SCAN supercell at one k-point, searched from several starting structures in PBEsol, corrected for its size, and set against HSE06's band edges", "program": "VASP 6.6.1, with our DFT code for the band edges and the permittivity, and pydefect 0.10.1 for the correction", "known_error": "This sort of defect wasn't checked systematically, but donors' levels deeper than 0.1 eV were 0.4 eV from measured ones on average, and anion vacancies' 0.6 eV; formation energies were 0.5 eV off for Schottky and Frenkel pairs, nearly all in halides, and a like calculation of neutral oxygen vacancies was 0.8 eV off."}, "notes": ["Charges from +1 to −1 were calculated, in a supercell of 60 atoms whose images lie 9.8 Å apart. There, at one mean-value k-point, away from Γ, VASP relaxed eight defect structures with PBEsol, and then, with r²SCAN, the best at each charge that the defect held. A relaxation stops, often at its first step in the second functional, once it is predicted to gain under 4 meV more in the first or 8 meV in the second, and that gain is counted. One that runs out of steps may have up to 50 meV left. The size correction (after Kumagai and Oba) uses a static permittivity of 13.6 to 19.8 by axis.", "Only the nearest neighbours are listed, so longer bonds may be left out.", "The remaining notes are on the crystal's structure and ground state.", "r²SCAN puts Cu's and Ag's filled d levels too high, so such a compound's gap is typically 0.6 to 1.1 eV too narrow, and can close."], "caution": "Some of these results are doubtful; see the notes after them.", "structure": {"cell": {"a": 3.894, "b": 13.446, "c": 9.804}, "sites": [["Ba", "4c", 0, 0.256, 0.25], ["Cu", "4c", 0, 0.5329, 0.25], ["Sc", "4a", 0, 0, 0], ["S", "4c", 0, 0.9375, 0.25], ["S", "8f", 0, 0.3732, 0.5544]], "relaxed_in": "r²SCAN", "starting_structure": "a calculated one from the Materials Project"}, "values": {"host_band_gap_eV": 1.77, "stable_charges": [1, 0], "transition_levels": [{"charges": "+1/0", "above_valence_band_eV": 1.74, "below_conduction_band_eV": 0.03, "kind": "shallow donor"}], "formation_energy_with_fermi_level_at_valence_band_top_eV": {"+1": 4.55, "0": 6.29}, "formation_energy_with_fermi_level_in_mid_gap_eV": 5.44, "growth_for_these_energies": {"favours_the_defect": "most", "chemical_potentials_from_elements_at_0_K_eV": {"Ba": -3.49, "Cu": 0.0}, "in_equilibrium_with": ["elemental Cu", "solid Ba₃Sc₂S₆ from our own calculations"]}, "opposite_growth": {"chemical_potentials_from_elements_at_0_K_eV": {"Ba": -5.05, "Cu": -0.23}, "in_equilibrium_with": ["solid CuScS₂ from the Materials Project", "solid CuS from the Materials Project"], "adds_to_formation_energy_eV": 1.33}}, "ground_state": {"method": "r²SCAN", "program": "our DFT code", "energy_above_hull_meV_per_atom": 0, "magnetic_order": "none"}, "notes_on_the_results": {"notes": ["Aligned by the mean electrostatic potential, HSE06's valence-band top lies 0.56 eV below r²SCAN's, and its conduction-band bottom 0.15 eV above r²SCAN's, whose gap is 1.06 eV with the supercell's settings. Unless it is said below, a deep level stays put while those edges move, so its depth changes by that edge's shift.", "The level (+1/0) is shallow: no deeper state of its electron was found by a search that began in PBEsol, and a hydrogen-like model with a calculated band mass of 0.7 free-electron masses binds it by roughly 0.032 eV.", "At a charge of +1, it has 4 S at 2.73 to 2.76 Å, where Cu had 4 S at 2.30 to 2.33 Å.", "At a charge of −1 the extra electrons spread widely from each of the search's usual starting structures that settled in PBEsol, whose conduction band lies too low. So three distorted starting structures were relaxed again at a k-point where that band lies 0.35 eV higher. None gave a settled structure with those electrons localised in the gap. A DX centre isn't ruled out."]}, "run_times": {"this_property": ["Our DFT code, r²SCAN single point (12 atoms, 48 k-points): 8 s on 4 vCPUs (AMD EPYC).", "Our DFT code, HSE06 single point with band energies (12 atoms, 81 k-points, bands at 1 k-point): 2.0 min on 16 vCPUs (AMD EPYC).", "Our DFT code, r²SCAN single point with band energies (12 atoms, 96 k-points, bands at 4 k-points): 14 s on 4 vCPUs (AMD EPYC).", "Our DFT code, r²SCAN DFPT Γ-point phonons, permittivity and Born charges with their ground state (12 atoms, 96 k-points, further k-points of its own for the field's response): 51 s on 16 vCPUs (AMD EPYC).", "pydefect, finite-size charge corrections, 7 runs: 2 s each on 4 vCPUs (Intel Xeon), summing to 14 s.", "Its runs, timed or not, include those on the perfect crystal, and any on an element, but not those behind its hull of competing phases."]}}